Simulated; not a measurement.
{"formula": "C8H32N4O16P4", "space_group": "P-1", "property": "electric field gradients and quadrupole couplings", "method": {"name": "r²SCAN+rVV10", "program": "dft", "known_error": "In our tests on 74 crystals, 83 quadrupole couplings of various elements lay typically 10% from the measured ones, and within 25% four times in five, though small ones can be far off."}, "notes": ["The gradients are for atoms at rest. Vzz is the tensor's principal value of largest size. A coupling is the size of eQVzz/h, for the isotope's tabulated quadrupole moment Q (Stone, IAEA, INDC(NDS)-0833, 2021). A site's number counts its element's sites in the structure's order.", "Our tests had no ²H, and no ¹⁴N in a molecule. Where water or a CH₃, NH₃ or NH₄ group turns, a measured coupling is an average, and can be far smaller.", "The remaining notes are on the crystal's structure and ground state.", "In a crystal of molecules, the gap in r²SCAN+rVV10 was typically 35 to 45% narrower than by G₀W₀ in our tests."], "caution": "Some of these results are doubtful; see the notes after them.", "values": {"sites": {"C1": {"Vzz_1e21_V_per_m2": 3.6, "asymmetry": 0.4}, "C2": {"Vzz_1e21_V_per_m2": 3.52, "asymmetry": 0.37}, "C3": {"Vzz_1e21_V_per_m2": 3.47, "asymmetry": 0.35}, "C4": {"Vzz_1e21_V_per_m2": 3.45, "asymmetry": 0.37}, "H1": {"Vzz_1e21_V_per_m2": 2.27, "asymmetry": 0.04, "isotope": "2H", "quadrupole_coupling_size_MHz": 0.157, "highest_NQR_line_MHz": 0.119}, "H2": {"Vzz_1e21_V_per_m2": 2.71, "asymmetry": 0.07, "isotope": "2H", "quadrupole_coupling_size_MHz": 0.188, "highest_NQR_line_MHz": 0.144}, "H3": {"Vzz_1e21_V_per_m2": 2.27, "asymmetry": 0.05, "isotope": "2H", "quadrupole_coupling_size_MHz": 0.157, "highest_NQR_line_MHz": 0.119}, "H4": {"Vzz_1e21_V_per_m2": 2.62, "asymmetry": 0.07, "isotope": "2H", "quadrupole_coupling_size_MHz": 0.181, "highest_NQR_line_MHz": 0.139}, "H5": {"Vzz_1e21_V_per_m2": 2.74, "asymmetry": 0.04, "isotope": "2H", "quadrupole_coupling_size_MHz": 0.189, "highest_NQR_line_MHz": 0.144}, "H6": {"Vzz_1e21_V_per_m2": 2.73, "asymmetry": 0.08, "isotope": "2H", "quadrupole_coupling_size_MHz": 0.189, "highest_NQR_line_MHz": 0.145}, "H7": {"Vzz_1e21_V_per_m2": 2.29, "asymmetry": 0.07, "isotope": "2H", "quadrupole_coupling_size_MHz": 0.158, "highest_NQR_line_MHz": 0.121}, "H8": {"Vzz_1e21_V_per_m2": 1.87, "asymmetry": 0.02, "isotope": "2H", "quadrupole_coupling_size_MHz": 0.129, "highest_NQR_line_MHz": 0.098}, "H9": {"Vzz_1e21_V_per_m2": 2.75, "asymmetry": 0.05, "isotope": "2H", "quadrupole_coupling_size_MHz": 0.19, "highest_NQR_line_MHz": 0.145}, "H10": {"Vzz_1e21_V_per_m2": 2.75, "asymmetry": 0.08, "isotope": "2H", "quadrupole_coupling_size_MHz": 0.19, "highest_NQR_line_MHz": 0.146}, "H11": {"Vzz_1e21_V_per_m2": 2.61, "asymmetry": 0.07, "isotope": "2H", "quadrupole_coupling_size_MHz": 0.18, "highest_NQR_line_MHz": 0.138}, "H12": {"Vzz_1e21_V_per_m2": 2.68, "asymmetry": 0.08, "isotope": "2H", "quadrupole_coupling_size_MHz": 0.185, "highest_NQR_line_MHz": 0.142}, "H13": {"Vzz_1e21_V_per_m2": 3.28, "asymmetry": 0.1, "isotope": "2H", "quadrupole_coupling_size_MHz": 0.227, "highest_NQR_line_MHz": 0.176}, "H14": {"Vzz_1e21_V_per_m2": 3.44, "asymmetry": 0.11, "isotope": "2H", "quadrupole_coupling_size_MHz": 0.238, "highest_NQR_line_MHz": 0.185}, "H15": {"Vzz_1e21_V_per_m2": 3.38, "asymmetry": 0.14, "isotope": "2H", "quadrupole_coupling_size_MHz": 0.234, "highest_NQR_line_MHz": 0.183}, "H16": {"Vzz_1e21_V_per_m2": 3.57, "asymmetry": 0.12, "isotope": "2H", "quadrupole_coupling_size_MHz": 0.247, "highest_NQR_line_MHz": 0.192}, "P1": {"Vzz_1e21_V_per_m2": -7.91, "asymmetry": 0.68}, "P2": {"Vzz_1e21_V_per_m2": -8.29, "asymmetry": 0.48}, "O1": {"Vzz_1e21_V_per_m2": 7.71, "asymmetry": 0.04, "isotope": "17O", "quadrupole_coupling_size_MHz": 4.77, "highest_NQR_line_MHz": 1.43}, "O2": {"Vzz_1e21_V_per_m2": 7.67, "asymmetry": 0.21, "isotope": "17O", "quadrupole_coupling_size_MHz": 4.75, "highest_NQR_line_MHz": 1.41}, "O3": {"Vzz_1e21_V_per_m2": -12.6, "asymmetry": 0.82, "isotope": "17O", "quadrupole_coupling_size_MHz": 7.8, "highest_NQR_line_MHz": 2.12}, "O4": {"Vzz_1e21_V_per_m2": 7.96, "asymmetry": 0.28, "isotope": "17O", "quadrupole_coupling_size_MHz": 4.93, "highest_NQR_line_MHz": 1.46}, "O5": {"Vzz_1e21_V_per_m2": -13.6, "asymmetry": 0.75, "isotope": "17O", "quadrupole_coupling_size_MHz": 8.4, "highest_NQR_line_MHz": 2.31}, "O6": {"Vzz_1e21_V_per_m2": 13.0, "asymmetry": 0.35, "isotope": "17O", "quadrupole_coupling_size_MHz": 8.06, "highest_NQR_line_MHz": 2.37}, "O7": {"Vzz_1e21_V_per_m2": 8.16, "asymmetry": 0.26, "isotope": "17O", "quadrupole_coupling_size_MHz": 5.05, "highest_NQR_line_MHz": 1.5}, "O8": {"Vzz_1e21_V_per_m2": 12.7, "asymmetry": 0.41, "isotope": "17O", "quadrupole_coupling_size_MHz": 7.87, "highest_NQR_line_MHz": 2.29}, "N1": {"Vzz_1e21_V_per_m2": -3.03, "asymmetry": 0.89, "Vzz_axis": "at 34° to the line to its nearest atom, an H", "isotope": "14N", "quadrupole_coupling_size_MHz": 1.5, "highest_NQR_line_MHz": 1.46}, "N2": {"Vzz_1e21_V_per_m2": -3.32, "asymmetry": 0.81, "Vzz_axis": "at 43° to the line to its nearest atom, an H", "isotope": "14N", "quadrupole_coupling_size_MHz": 1.64, "highest_NQR_line_MHz": 1.56}}}, "structure": {"cell": {"a": 7.387, "b": 7.836, "c": 10.155, "alpha": 81.69, "beta": 86.05, "gamma": 68.57}, "sites": [["C", "2i", 0.0432, 0.4285, 0.1381], ["C", "2i", 0.1428, 0.8149, 0.5119], ["C", "2i", 0.1688, 0.5166, 0.0518], ["C", "2i", 0.1964, 0.981, 0.5219], ["H", "2i", -0.0107, 0.0856, 0.6706], ["H", "2i", -0.1062, 0.2439, 0.3905], ["H", "2i", 0.0559, 0.2396, 0.0083], ["H", "2i", 0.0719, 0.469, 0.8114], ["H", "2i", 0.1325, 0.3201, 0.211], ["H", "2i", 0.2639, 0.7097, 0.469], ["H", "2i", 0.137, 0.7173, 0.8871], ["H", "2i", 0.0776, 0.2412, 0.5781], ["H", "2i", 0.2292, 0.586, 0.1122], ["H", "2i", 0.3176, 0.9424, 0.5887], ["H", "2i", 0.2874, 0.4142, 1.0036], ["H", "2i", 0.235, 1.0386, 0.4245], ["H", "2i", 0.2742, 0.3872, 0.485], ["H", "2i", 0.3147, 0.3273, 0.6354], ["H", "2i", 0.424, 0.5345, 0.3147], ["H", "2i", 0.4962, 0.3327, 0.2857], ["P", "2i", 0.358, 0.8968, 0.1785], ["P", "2i", 0.3457, 0.9373, 0.8854], ["O", "2i", 0.1453, 0.9866, 0.2005], ["O", "2i", 0.2055, 0.1284, 0.8889], ["O", "2i", 0.2088, 0.373, 0.5713], ["O", "2i", 0.3052, 0.8052, 0.8102], ["O", "2i", 0.3958, 0.4204, 0.3355], ["O", "2i", 0.4033, 0.8299, 0.0332], ["O", "2i", 0.4727, 0.7357, 0.2733], ["O", "2i", 0.4452, 0.0596, 0.1701], ["N", "2i", 0.05, 0.656, 0.9457], ["N", "2i", 0.0293, 0.1302, 0.5748]], "relaxed_in": "r²SCAN+rVV10", "starting_structure": "a measured one from the Crystallography Open Database"}, "ground_state": {"method": "r²SCAN+rVV10", "program": "dft", "energy_above_hull_meV_per_atom": 93, "magnetic_order": "none"}, "notes_on_the_results": {"notes": ["By Löwdin's projections, N1's p orbital along the axis of Vzz holds 1.43 electrons, and the two across it 1.26 each on average; N2's p orbital along the axis of Vzz holds 1.44 electrons, and the two across it 1.26 each on average. These counts move charge from anions to cations, so they compare only between sites with like neighbours, and to about 0.03 electron. In our tests an imbalance of under 0.2 electron followed the gradient poorly.", "Where the asymmetry is near 1, Vzz's sign and axis say little.", "The remaining notes are on the crystal's structure and ground state.", "The crystal's relaxation moved far from the starting structure.", "Its volume ends 7% smaller than in the measured structure from which it began. The calculation leaves out thermal and zero-point expansion."]}, "run_times": {"this_property": ["r²SCAN+rVV10 single point with electric field gradients (64 atoms, 75 k-points): 23 s on 16 vCPUs (AMD EPYC).", "r²SCAN+rVV10 single point (64 atoms, 75 k-points): 34 s on 16 vCPUs (AMD EPYC).", "Together these used 15 vCPU-minutes."]}}